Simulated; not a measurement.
{"formula": "Li2Pd3B", "space_group": "P4_332", "property": "sound speeds, the Debye temperature, and rough estimates of the thermal conductivity", "method": {"name": "Christoffel's equation for sound, starting from the crystal as relaxed in PBEsol", "program": "dft", "run_in": "PBEsol", "by_quantity": ["Debye temperature, longitudinal speed of sound, transverse speed of sound: PBEsol, from the elastic constants"], "in_general": "The elastic constants, from strained cells in the ground state's own method, give the speeds and the Debye temperature. Cahill's model gives the conductivity of a glass, and Slack's formula a rough one for the crystal, with no scattering calculated and the anharmonicity guessed from Poisson's ratio. In our test on 51 measured crystals, with r²SCAN's elastic constants, Slack's was typically off by a factor of 2.6, either way. The ground state's own program gives the stresses. Our own scripts fit the elastic constants to them, and apply the published formulas."}, "caution": "Some of these results are doubtful; see the notes after them.", "values": {"longitudinal_sound_speed_of_a_polycrystal_in_km/s": 4.89, "shear_sound_speed_of_a_polycrystal_in_km/s": 2.17, "Debye_mean_of_the_sound_speeds_in_km/s": 2.41, "highest_sound_speed_in_any_direction_in_km/s": 5.21, "lowest_sound_speed_in_any_direction_in_km/s": 1.59, "acoustic_impedance_of_a_polycrystal_in_MRayl": 36.6, "Debye_temperature_from_the_elastic_constants_in_K": 308, "least_lattice_thermal_conductivity_at_300_K_by_Cahill's_model_in_W/(m_K)": 0.85, "lattice_thermal_conductivity_at_300_K_by_Slack's_formula_in_W/(m_K)": null}, "structure": {"cell": {"a": 6.73}, "sites": [["Li", "8c", 0.4446, 0.4446, 0.4446], ["Pd", "12d", 0.125, 0.695, 0.555], ["B", "4a", 0.125, 0.125, 0.125]], "relaxed_in": "PBEsol", "starting_structure": "a measured one from the Crystallography Open Database"}, "notes_on_the_results": {"notes": ["Sound, from the elastic constants by the DFT code's PBEsol: in a polycrystal 4.89 km/s lengthwise and 2.17 in shear, from a bulk modulus of 132 GPa, a shear modulus of 35.1 GPa and a density of 7.50 g/cm³. Its acoustic impedance is 36.6 MRayl.", "The three waves' speeds in km/s are 4.58, 2.67 and 2.67 along a. Over all directions they range from 1.59 to 5.21.", "Debye temperature: 308 K, from a mean speed of 2.41 km/s, which is over the single crystal's directions and weights the slowest waves most.", "Cahill's model gives 0.85 W/(m K) at 300 K for the conductivity that its lattice would have as a glass, which is roughly the least that it could have.", "In PBEsol it is a metal, whose electrons carry and scatter heat, so Slack's estimate is left out.", "A strain moves atoms by up to 0.11 Å, so a constant may depend on the strain's size."]}, "run_times": {"this_calculation": ["PBEsol relaxation in a fixed cell for the elastic constants, 7 runs (24 atoms, 10×10×10 k-mesh): from 23 s (3 steps) to 19 min (13 steps) on 16 vCPUs, summing to 47 min.", "PBEsol single point for the elastic constants (24 atoms, 10×10×10 k-mesh): 34 s on 16 vCPUs (Intel Xeon).", "Together these used 13 vCPU-hours."]}}